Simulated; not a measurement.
{"formula": "Cs3Sn2I2Br5", "space_group": "I4/mmm", "property": "band gap", "method": {"name": "HSE06, without phonons or spin–orbit coupling, but for the values that name the coupling", "program": "dft", "known_error": "In our tests on 31 oxides and halides of Zn, Cd, Ga, In, Ge, Sn or Sb, HSE06's gap was nearly always narrower than the measured one, by 0.55 eV on average."}, "notes": ["The change that spin–orbit coupling makes to the gap is from HSE06 made self-consistent with it.", "If this is a halide perovskite, its gap with the coupling is far too narrow: in our tests by 0.5 eV with germanium, and in static cubic cells by 1.1 to 2.1 with tin and 1.5 with lead.", "Coordinates of k are in the reciprocal axes of the conventional cell."], "values": {"band_gap_eV": 1.33, "gap_type": "direct", "valence_top_at": "zone-boundary point k = (0.5, 0.5, 0)", "conduction_bottom_at": "zone-boundary point k = (0.5, 0.5, 0)", "least_direct_gap_eV": 1.33, "band_gap_with_spin_orbit_eV": 1.11, "least_direct_gap_with_spin_orbit_eV": 1.11}, "structure": {"cell": {"a": 5.773, "c": 30.253}, "sites": [["Cs", "2a", 0, 0, 0], ["Cs", "4e", 0, 0, 0.1744], ["Sn", "4e", 0, 0, 0.4033], ["I", "4e", 0, 0, 0.3002], ["Br", "2b", 0, 0, 0.5], ["Br", "8g", 0, 0.5, 0.0918]], "relaxed_in": "r²SCAN+rVV10", "starting_structure": "a calculated one from the Alexandria database"}, "ground_state": {"method": "r²SCAN+rVV10", "program": "dft", "energy_above_hull_meV_per_atom": 0, "band_gap_eV": 1.05, "band_gap_with_spin_orbit_eV": 0.84, "magnetic_order": "none"}, "run_times": {"this_property": ["HSE06 single point with band energies (12 atoms, 49 k-points, bands at 2 k-points): 26 s on 32 vCPUs (Intel Xeon).", "HSE06 single point with band energies (12 atoms, 9 k-points, bands at 1 k-point): 6 s on 16 vCPUs (AMD EPYC).", "HSE06+SOC single point with band energies (12 atoms, 9 k-points, bands at 1 k-point): 40 s on 32 vCPUs (Intel Xeon).", "Together these used 37 vCPU-minutes."]}}